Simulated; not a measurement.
{"series": "Core levels after adsorption of WOCl4 on the metals, nitrides and oxides that meet in selective deposition", "what_changes": "the surface", "about": "These values are gathered from the members' own records, and the series may have further members that aren't given here. A pair of members is compared in the methods that have both. The methods disagree on it if two put it in opposite orders, each by more than any stated margin, and it's otherwise too close to tell if one is within that margin. Signs are counted likewise. A percentage is null where the mean size is within the margin. Agreement between methods doesn't show that they're right.", "quantities": [{"quantity": "W 4f7/2 binding energy from the Fermi level, in eV", "methods_and_checks": ["Plane-wave PAW DFT in VASP 6.6.1, as the difference of total energies with and without a core hole, corrected on a surface for the hole's periodic images. Each functional takes the same structure, which r²SCAN+rVV10 in our DFT code relaxed, mostly from a learned potential's proposal. Each element's binding energies are tied to one measured line, so the functionals' agreement on their size shows little, and it's their changes between members that test them. The runs have a frozen core, and on our test molecules r²SCAN's 2p shifts of Al, Si, P and S were on average 6 to 7% larger than all-electron PySCF's, by up to 0.6 eV, and some metals' were off by as large a share or more. A small shift whose initial- and final-state parts nearly cancel can be off by a larger one. A member with unlike atoms of an element gives the sort that its note names. Unless the quantity names an element, that atom can be of another element from one member to the next, as the one that binds comes first. Outside metals each face has its own zero, its vacuum level, so a change of binding energy between faces includes that of their potentials, and spectra wouldn't show it as it stands. Members can differ in their site and coverage, and their own records have the known errors."], "members": [{"member": "Ru(0001), with a quarter layer of O in hcp hollows (2×2)", "note": "4f7/2 of W in WOCl4, bonded to O and 4 Cl, and to O of the surface; its sort is unchecked against measurements", "r²SCAN": 33.33, "RPBE": 33.17, "PBEsol": 33.12}, {"member": "bare Mo(110)", "note": "4f7/2 of W in WOCl4, bonded to O and 4 Cl, and to 4 Mo of the surface; its own record has a doubt; its sort is unchecked against measurements", "r²SCAN": 31.77, "RPBE": 31.78, "PBEsol": 31.79}, {"member": "bare TiN(100)", "note": "4f7/2 of W in WOCl4, bonded to O and 4 Cl, and to N of the surface; its sort is unchecked against measurements", "r²SCAN": 32.98, "RPBE": 32.9, "PBEsol": 32.89}], "agreement": {"margin": 0.1, "all methods": {"on_each_member's_sign": {"agree": 3, "disagree": 0}, "on_each_pair's_order": {"agree": 3, "disagree": 0}}, "RPBE against r²SCAN": {"on_each_member's_sign": {"agree": 3, "disagree": 0}, "on_each_pair's_order": {"agree": 3, "disagree": 0}, "mean_difference": -0.0767, "mean_absolute_difference_as_percent_of_the_mean_size": 0.3, "mean_absolute_difference_in_changes_between_members_as_percent_of_their_mean_size": 10.9}, "PBEsol against r²SCAN": {"on_each_member's_sign": {"agree": 3, "disagree": 0}, "on_each_pair's_order": {"agree": 3, "disagree": 0}, "mean_difference": -0.0933, "mean_absolute_difference_as_percent_of_the_mean_size": 0.3, "mean_absolute_difference_in_changes_between_members_as_percent_of_their_mean_size": 14.7}}}, {"quantity": "shift from free WOCl4's W bonded to O and 4 Cl, in eV", "methods_and_checks": ["Plane-wave PAW DFT in VASP 6.6.1, as the difference of total energies with and without a core hole, corrected on a surface for the hole's periodic images. Each functional takes the same structure, which r²SCAN+rVV10 in our DFT code relaxed, mostly from a learned potential's proposal. Each element's binding energies are tied to one measured line, so the functionals' agreement on their size shows little, and it's their changes between members that test them. The runs have a frozen core, and on our test molecules r²SCAN's 2p shifts of Al, Si, P and S were on average 6 to 7% larger than all-electron PySCF's, by up to 0.6 eV, and some metals' were off by as large a share or more. A small shift whose initial- and final-state parts nearly cancel can be off by a larger one. A member with unlike atoms of an element gives the sort that its note names. Unless the quantity names an element, that atom can be of another element from one member to the next, as the one that binds comes first. Outside metals each face has its own zero, its vacuum level, so a change of binding energy between faces includes that of their potentials, and spectra wouldn't show it as it stands. Members can differ in their site and coverage, and their own records have the known errors."], "members": [{"member": "Ru(0001), with a quarter layer of O in hcp hollows (2×2)", "note": "4f7/2 of W in WOCl4, bonded to O and 4 Cl, and to O of the surface; counted from free WOCl4's W bonded to O and 4 Cl; its sort is unchecked against measurements", "r²SCAN": -4.35, "RPBE": -4.22, "PBEsol": -3.99}, {"member": "bare Mo(110)", "note": "4f7/2 of W in WOCl4, bonded to O and 4 Cl, and to 4 Mo of the surface; counted from free WOCl4's W bonded to O and 4 Cl; its own record has a doubt; its sort is unchecked against measurements", "r²SCAN": -6.49, "RPBE": -6.18, "PBEsol": -5.88}, {"member": "bare TiN(100)", "note": "4f7/2 of W in WOCl4, bonded to O and 4 Cl, and to N of the surface; counted from free WOCl4's W bonded to O and 4 Cl; its sort is unchecked against measurements", "r²SCAN": -7.2, "RPBE": -6.89, "PBEsol": -6.62}], "agreement": {"margin": 0.1, "all methods": {"on_each_member's_sign": {"agree": 3, "disagree": 0}, "on_each_pair's_order": {"agree": 3, "disagree": 0}}, "RPBE against r²SCAN": {"on_each_member's_sign": {"agree": 3, "disagree": 0}, "on_each_pair's_order": {"agree": 3, "disagree": 0}, "mean_difference": 0.25, "mean_absolute_difference_as_percent_of_the_mean_size": 4.2, "mean_absolute_difference_in_changes_between_members_as_percent_of_their_mean_size": 6.3}, "PBEsol against r²SCAN": {"on_each_member's_sign": {"agree": 3, "disagree": 0}, "on_each_pair's_order": {"agree": 3, "disagree": 0}, "mean_difference": 0.517, "mean_absolute_difference_as_percent_of_the_mean_size": 8.6, "mean_absolute_difference_in_changes_between_members_as_percent_of_their_mean_size": 8.8}}}, {"quantity": "Cl 2p3/2 binding energy from the Fermi level, in eV", "methods_and_checks": ["Plane-wave PAW DFT in VASP 6.6.1, as the difference of total energies with and without a core hole, corrected on a surface for the hole's periodic images. Each functional takes the same structure, which r²SCAN+rVV10 in our DFT code relaxed, mostly from a learned potential's proposal. Each element's binding energies are tied to one measured line, so the functionals' agreement on their size shows little, and it's their changes between members that test them. The runs have a frozen core, and on our test molecules r²SCAN's 2p shifts of Al, Si, P and S were on average 6 to 7% larger than all-electron PySCF's, by up to 0.6 eV, and some metals' were off by as large a share or more. A small shift whose initial- and final-state parts nearly cancel can be off by a larger one. A member with unlike atoms of an element gives the sort that its note names. Unless the quantity names an element, that atom can be of another element from one member to the next, as the one that binds comes first. Outside metals each face has its own zero, its vacuum level, so a change of binding energy between faces includes that of their potentials, and spectra wouldn't show it as it stands. Members can differ in their site and coverage, and their own records have the known errors."], "members": [{"member": "Ru(0001), with a quarter layer of O in hcp hollows (2×2)", "note": "2p3/2 of Cl in WOCl4, bonded to W, and to 2 Ru of the surface; its sort is unchecked against measurements", "r²SCAN": 198.91, "RPBE": 198.99, "PBEsol": 199.05}, {"member": "bare Mo(110)", "note": "2p3/2 of Cl in WOCl4, bonded to W, and to 3 Mo of the surface; its own record has a doubt; its sort is unchecked against measurements", "r²SCAN": 199.47, "RPBE": 199.49, "PBEsol": 199.52}, {"member": "bare TiN(100)", "note": "2p3/2 of Cl in WOCl4, bonded to W, and to Ti of the surface; the mean of 1 at 198.81 and 2 at 199.33 in r²SCAN; its sort is unchecked against measurements", "r²SCAN": 199.16, "RPBE": 199.15, "PBEsol": 199.16}], "agreement": {"margin": 0.1, "all methods": {"on_each_member's_sign": {"agree": 3, "disagree": 0}, "on_each_pair's_order": {"agree": 3, "disagree": 0}}, "RPBE against r²SCAN": {"on_each_member's_sign": {"agree": 3, "disagree": 0}, "on_each_pair's_order": {"agree": 3, "disagree": 0}, "mean_difference": 0.03, "mean_absolute_difference_as_percent_of_the_mean_size": 0.0, "mean_absolute_difference_in_changes_between_members_as_percent_of_their_mean_size": 16.1}, "PBEsol against r²SCAN": {"on_each_member's_sign": {"agree": 3, "disagree": 0}, "on_each_pair's_order": {"agree": 3, "disagree": 0}, "mean_difference": 0.0633, "mean_absolute_difference_as_percent_of_the_mean_size": 0.0, "mean_absolute_difference_in_changes_between_members_as_percent_of_their_mean_size": 25.0}}}, {"quantity": "shift from free WOCl4's Cl bonded to W, in eV", "methods_and_checks": ["Plane-wave PAW DFT in VASP 6.6.1, as the difference of total energies with and without a core hole, corrected on a surface for the hole's periodic images. Each functional takes the same structure, which r²SCAN+rVV10 in our DFT code relaxed, mostly from a learned potential's proposal. Each element's binding energies are tied to one measured line, so the functionals' agreement on their size shows little, and it's their changes between members that test them. The runs have a frozen core, and on our test molecules r²SCAN's 2p shifts of Al, Si, P and S were on average 6 to 7% larger than all-electron PySCF's, by up to 0.6 eV, and some metals' were off by as large a share or more. A small shift whose initial- and final-state parts nearly cancel can be off by a larger one. A member with unlike atoms of an element gives the sort that its note names. Unless the quantity names an element, that atom can be of another element from one member to the next, as the one that binds comes first. Outside metals each face has its own zero, its vacuum level, so a change of binding energy between faces includes that of their potentials, and spectra wouldn't show it as it stands. Members can differ in their site and coverage, and their own records have the known errors."], "members": [{"member": "Ru(0001), with a quarter layer of O in hcp hollows (2×2)", "note": "2p3/2 of Cl in WOCl4, bonded to W, and to 2 Ru of the surface; counted from free WOCl4's Cl bonded to W; its sort is unchecked against measurements", "r²SCAN": -1.89, "RPBE": -1.89, "PBEsol": -1.66}, {"member": "bare Mo(110)", "note": "2p3/2 of Cl in WOCl4, bonded to W, and to 3 Mo of the surface; counted from free WOCl4's Cl bonded to W; its own record has a doubt; its sort is unchecked against measurements", "r²SCAN": -1.91, "RPBE": -1.97, "PBEsol": -1.75}, {"member": "bare TiN(100)", "note": "2p3/2 of Cl in WOCl4, bonded to W, and to Ti of the surface; the mean of 1 at -4.49 and 2 at -3.97 in r²SCAN; counted from free WOCl4's Cl bonded to W; its sort is unchecked against measurements", "r²SCAN": -4.14, "RPBE": -4.13, "PBEsol": -3.95}, {"member": "hydroxylated α-Al₂O₃(0001), with 15.3 bridging OH per nm²", "note": "2p3/2 of Cl in WOCl4, bonded to W; the mean of 1 at -3.53 and 3 at -2.61 in r²SCAN; counted from free WOCl4's Cl bonded to W; its own record has a doubt; its sort is unchecked against measurements. At least one line's energy was slow to settle, probably as electrons drifted into a level that the hole pulls down, so every functional's value may include some or all of that transfer.", "r²SCAN": -2.84, "HSE06": -2.83, "PBEsol": -2.84}], "agreement": {"margin": 0.1, "all methods": {"on_each_member's_sign": {"agree": 4, "disagree": 0}, "on_each_pair's_order": {"agree": 5, "disagree": 0, "too_close_to_tell": 1}}, "PBEsol against r²SCAN": {"on_each_member's_sign": {"agree": 4, "disagree": 0}, "on_each_pair's_order": {"agree": 5, "disagree": 0, "too_close_to_tell": 1}, "mean_difference": 0.145, "mean_absolute_difference_as_percent_of_the_mean_size": 5.4, "mean_absolute_difference_in_changes_between_members_as_percent_of_their_mean_size": 9.4}, "RPBE against r²SCAN": {"on_each_member's_sign": {"agree": 3, "disagree": 0}, "on_each_pair's_order": {"agree": 2, "disagree": 0, "too_close_to_tell": 1}, "mean_difference": -0.0167, "mean_absolute_difference_as_percent_of_the_mean_size": 0.9, "mean_absolute_difference_in_changes_between_members_as_percent_of_their_mean_size": 3.1}}}, {"quantity": "O 1s binding energy from the Fermi level, in eV", "methods_and_checks": ["Plane-wave PAW DFT in VASP 6.6.1, as the difference of total energies with and without a core hole, corrected on a surface for the hole's periodic images. Each functional takes the same structure, which r²SCAN+rVV10 in our DFT code relaxed, mostly from a learned potential's proposal. Each element's binding energies are tied to one measured line, so the functionals' agreement on their size shows little, and it's their changes between members that test them. The runs have a frozen core, and on our test molecules r²SCAN's 2p shifts of Al, Si, P and S were on average 6 to 7% larger than all-electron PySCF's, by up to 0.6 eV, and some metals' were off by as large a share or more. A small shift whose initial- and final-state parts nearly cancel can be off by a larger one. A member with unlike atoms of an element gives the sort that its note names. Unless the quantity names an element, that atom can be of another element from one member to the next, as the one that binds comes first. Outside metals each face has its own zero, its vacuum level, so a change of binding energy between faces includes that of their potentials, and spectra wouldn't show it as it stands. Members can differ in their site and coverage, and their own records have the known errors."], "members": [{"member": "Ru(0001), with a quarter layer of O in hcp hollows (2×2)", "note": "1s of O in WOCl4, bonded to W, and to Ru of the surface; its sort is unchecked against measurements", "r²SCAN": 530.46, "RPBE": 530.47, "PBEsol": 530.64}, {"member": "bare Mo(110)", "note": "1s of O in WOCl4, bonded to W, and to 3 Mo of the surface; its own record has a doubt; its sort is unchecked against measurements", "r²SCAN": 530.78, "RPBE": 530.88, "PBEsol": 531.12}, {"member": "bare TiN(100)", "note": "1s of O in WOCl4, bonded to W, and to Ti of the surface; its sort is unchecked against measurements", "r²SCAN": 530.18, "RPBE": 530.17, "PBEsol": 530.33}], "agreement": {"margin": 0.1, "all methods": {"on_each_member's_sign": {"agree": 3, "disagree": 0}, "on_each_pair's_order": {"agree": 3, "disagree": 0}}, "RPBE against r²SCAN": {"on_each_member's_sign": {"agree": 3, "disagree": 0}, "on_each_pair's_order": {"agree": 3, "disagree": 0}, "mean_difference": 0.0333, "mean_absolute_difference_as_percent_of_the_mean_size": 0.0, "mean_absolute_difference_in_changes_between_members_as_percent_of_their_mean_size": 18.3}, "PBEsol against r²SCAN": {"on_each_member's_sign": {"agree": 3, "disagree": 0}, "on_each_pair's_order": {"agree": 3, "disagree": 0}, "mean_difference": 0.223, "mean_absolute_difference_as_percent_of_the_mean_size": 0.0, "mean_absolute_difference_in_changes_between_members_as_percent_of_their_mean_size": 31.7}}}, {"quantity": "shift from free WOCl4's O bonded to W, in eV", "methods_and_checks": ["Plane-wave PAW DFT in VASP 6.6.1, as the difference of total energies with and without a core hole, corrected on a surface for the hole's periodic images. Each functional takes the same structure, which r²SCAN+rVV10 in our DFT code relaxed, mostly from a learned potential's proposal. Each element's binding energies are tied to one measured line, so the functionals' agreement on their size shows little, and it's their changes between members that test them. The runs have a frozen core, and on our test molecules r²SCAN's 2p shifts of Al, Si, P and S were on average 6 to 7% larger than all-electron PySCF's, by up to 0.6 eV, and some metals' were off by as large a share or more. A small shift whose initial- and final-state parts nearly cancel can be off by a larger one. A member with unlike atoms of an element gives the sort that its note names. Unless the quantity names an element, that atom can be of another element from one member to the next, as the one that binds comes first. Outside metals each face has its own zero, its vacuum level, so a change of binding energy between faces includes that of their potentials, and spectra wouldn't show it as it stands. Members can differ in their site and coverage, and their own records have the known errors."], "members": [{"member": "Ru(0001), with a quarter layer of O in hcp hollows (2×2)", "note": "1s of O in WOCl4, bonded to W, and to Ru of the surface; counted from free WOCl4's O bonded to W; its sort is unchecked against measurements", "r²SCAN": -3.18, "RPBE": -3.17, "PBEsol": -2.93}, {"member": "bare Mo(110)", "note": "1s of O in WOCl4, bonded to W, and to 3 Mo of the surface; counted from free WOCl4's O bonded to W; its own record has a doubt; its sort is unchecked against measurements", "r²SCAN": -3.43, "RPBE": -3.34, "PBEsol": -3.02}, {"member": "bare TiN(100)", "note": "1s of O in WOCl4, bonded to W, and to Ti of the surface; counted from free WOCl4's O bonded to W; its sort is unchecked against measurements", "r²SCAN": -5.97, "RPBE": -5.87, "PBEsol": -5.64}, {"member": "hydroxylated α-Al₂O₃(0001), with 15.3 bridging OH per nm²", "note": "1s of O in WOCl4, bonded to W; counted from free WOCl4's O bonded to W; its own record has a doubt; its sort is unchecked against measurements. Its energy was slow to settle, probably as electrons drifted into a level that the hole pulls down, so every functional's value may include some or all of that transfer.", "r²SCAN": -3.22, "HSE06": -3.15, "PBEsol": -3.22}], "agreement": {"margin": 0.1, "all methods": {"on_each_member's_sign": {"agree": 4, "disagree": 0}, "on_each_pair's_order": {"agree": 3, "disagree": 1, "too_close_to_tell": 2}}, "PBEsol against r²SCAN": {"on_each_member's_sign": {"agree": 4, "disagree": 0}, "on_each_pair's_order": {"agree": 3, "disagree": 1, "too_close_to_tell": 2}, "mean_difference": 0.248, "mean_absolute_difference_as_percent_of_the_mean_size": 6.3, "mean_absolute_difference_in_changes_between_members_as_percent_of_their_mean_size": 15.3}, "RPBE against r²SCAN": {"on_each_member's_sign": {"agree": 3, "disagree": 0}, "on_each_pair's_order": {"agree": 3, "disagree": 0}, "mean_difference": 0.0667, "mean_absolute_difference_as_percent_of_the_mean_size": 1.6, "mean_absolute_difference_in_changes_between_members_as_percent_of_their_mean_size": 3.2}}}, {"quantity": "shift from the substrate's own line, of a surface atom that the species has changed, in eV", "methods_and_checks": ["Plane-wave PAW DFT in VASP 6.6.1, as the difference of total energies with and without a core hole, corrected on a surface for the hole's periodic images. Each functional takes the same structure, which r²SCAN+rVV10 in our DFT code relaxed, mostly from a learned potential's proposal. Each element's binding energies are tied to one measured line, so the functionals' agreement on their size shows little, and it's their changes between members that test them. The runs have a frozen core, and on our test molecules r²SCAN's 2p shifts of Al, Si, P and S were on average 6 to 7% larger than all-electron PySCF's, by up to 0.6 eV, and some metals' were off by as large a share or more. A small shift whose initial- and final-state parts nearly cancel can be off by a larger one. A member with unlike atoms of an element gives the sort that its note names. Unless the quantity names an element, that atom can be of another element from one member to the next, as the one that binds comes first. Outside metals each face has its own zero, its vacuum level, so a change of binding energy between faces includes that of their potentials, and spectra wouldn't show it as it stands. Members can differ in their site and coverage, and their own records have the known errors."], "members": [{"member": "Ru(0001), with a quarter layer of O in hcp hollows (2×2)", "note": "3d5/2 of surface Ru bonded to 9 Ru, and to O of the species; its sort is unchecked against measurements", "r²SCAN": -0.34, "RPBE": -0.32, "PBEsol": -0.28}, {"member": "bare Mo(110)", "note": "3d5/2 of surface Mo bonded to 10 Mo, and to O, W and Cl of the species; its own record has a doubt; its sort is unchecked against measurements", "r²SCAN": -0.04, "RPBE": -0.06, "PBEsol": -0.06}, {"member": "bare TiN(100)", "note": "2p3/2 of surface Ti bonded to 5 N, and to O of the species; its sort is unchecked against measurements", "r²SCAN": 0.28, "RPBE": 0.23, "PBEsol": 0.22}, {"member": "hydroxylated α-Al₂O₃(0001), with 15.3 bridging OH per nm²", "note": "1s of surface O bonded to H and Al, and to W of the species; its sort is unchecked against measurements", "r²SCAN": 1.99, "HSE06": 2.05, "PBEsol": 1.86}], "agreement": {"margin": 0.1, "all methods": {"on_each_member's_sign": {"agree": 3, "disagree": 0, "too_close_to_tell": 1}, "on_each_pair's_order": {"agree": 6, "disagree": 0}}, "PBEsol against r²SCAN": {"on_each_member's_sign": {"agree": 3, "disagree": 0, "too_close_to_tell": 1}, "on_each_pair's_order": {"agree": 6, "disagree": 0}, "mean_difference": -0.0375, "mean_absolute_difference_as_percent_of_the_mean_size": 10.2, "mean_absolute_difference_in_changes_between_members_as_percent_of_their_mean_size": 8.3}, "RPBE against r²SCAN": {"on_each_member's_sign": {"agree": 2, "disagree": 0, "too_close_to_tell": 1}, "on_each_pair's_order": {"agree": 3, "disagree": 0}, "mean_difference": -0.0167, "mean_absolute_difference_as_percent_of_the_mean_size": 13.6, "mean_absolute_difference_in_changes_between_members_as_percent_of_their_mean_size": 11.3}}}]}